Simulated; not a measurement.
{"material": "amorphous SiO₂/largely crystalline HfO₂ with an oxide layer of 75% B and 25% In", "family": "dipole layers between amorphous silica and largely crystalline hafnia", "design": {"dopant": "B", "codopant": "In", "share": 25}, "added_cations_1e14_per_cm2": {"B": 5.44, "In": 1.81}, "method": "Learned potentials made this structure. NEP89 quenched the two films, and PET-MAD relaxed them, and then, with every mass set to 25 u, melted the middle of the stack at 5000 K, held it at 3200 K for 4.5 ps, cooled it to 1400 K in 9 ps and then to 100 K, and relaxed it. r²SCAN at 500 eV (PAW, Γ point, dipole correction) then relaxed it for up to 12 steps, towards 0.12 eV/Å. Atoms tagged 0 stayed where the potentials put them, and those tagged 2 moved as one body. The undoped stacks' and crystalline oxides' values were calculated beforehand in the DFT code, with the same PAW files. A threshold shift is the vacuum step of a blank, which is the same stack with a layer of HfO₂, less this stack's.", "check_against_measurements": "This method missed its check: for six elements, differences between mean shifts were 0.32 V off, where 0.25 was allowed and predicting no change gives 0.44. That supports a large change's direction, and not its size. The other quantities are unchecked. No measured shift was compared for B. No measured shift was compared for In.", "limits": "There is no silicon channel, gate metal or fixed charge, and the layer was put at the interface by hand. The potentials have no explicit long-range electrostatics. PET-MAD's energies favour large dipoles more than r²SCAN's do, so it probably exaggerates differences between layers. The slab's free faces can set its gap. The melt's height is fixed by an assumed volume for each oxide, which the added thickness mostly repeats.", "note": "This is one small glass. Its step scatters from glass to glass by 0.6 to 1.2 V, depending on the layer, so only the mean of many is a prediction. A state's shares are as the DFT code divides it among the atoms, and another division would give other shares.", "zero_of_the_shifts": "The blank only adds HfO₂ to HfO₂, which should shift nothing, yet its vacuum step lies 0.26 ± 0.05 V from that of the stack with no layer, for an unknown cause. So the zero of these shifts is unsure by about that much, and those from the blank were mostly more negative than the measured ones. This layer's mean shift is negative from the blank and positive from the stack with no layer, so the calculation doesn't show which way it moves a threshold.", "threshold_shift_of_all_cells_V": {"mean": -0.153, "standard_error": 0.076, "cells": 126, "mean_from_the_stack_with_no_layer": 0.111}, "r2SCAN": {"vacuum_step_hafnia_less_silica_eV": -1.075, "slab_gap_eV": 3.245, "highest_filled_state_shares": {"O": 0.94, "Si": 0.0, "Hf": 0.04, "B": 0.03, "In": 0.0}, "lowest_empty_state_shares": {"O": 0.46, "Si": 0.0, "Hf": 0.11, "B": 0.01, "In": 0.42}, "threshold_shift_V": 0.279, "largest_force_left_eV_per_angstrom": 0.435, "dopants": {"B": {"effective_coordination_number": 3.1, "oxygen_bond_angstrom": 1.386, "share_of_its_oxygens_on_Si": 0.12, "share_of_its_oxygens_on_Hf": 0.75}, "In": {"effective_coordination_number": 4.67, "oxygen_bond_angstrom": 2.096, "share_of_its_oxygens_on_Si": 0.0, "share_of_its_oxygens_on_Hf": 0.89}}, "Si_O_Si_bridges": 47, "oxygens_on_one_Si": 2, "O_O_bonds": 0}, "structure_from_the_learned_potentials": {"cell_angstrom": [10.5, 10.5, 29.0], "elements": "O Si O O Si O O O Si O O O Si Si O O Si O O Si Si Si O O O O O O O Si Si O O Si O Si Si O Si O O O O O O O Si O O Si O Si O Si O Si O O O Si O O O Si O O Si Si O O O O O O Hf O O Hf O Hf O Hf O O Hf O O O O O O Hf O O Hf Hf O O Hf O Hf O O O O O O Hf Hf Hf O Hf O Hf Hf O Hf O O O O Hf O O O Hf Hf O O Hf O O O Hf O O Hf O O O Hf O O O B O B In O B O O O O B In O B O B O O O O", "tags": "11101001111001111000000001101101110011010000100011111010011010010000101122212222121121212211212111112211211111222112112211221221122212111222122111111111111111111111", "positions_angstrom": [[0.358, 8.495, 12.744], [9.769, 9.555, 12.192], [5.995, 6.209, 9.23], [5.727, 4.44, 7.472], [2.904, 8.045, 11.186], [9.86, 3.636, 6.072], [4.069, 10.345, 7.811], [7.673, 7.832, 10.629], [0.718, 1.684, 12.007], [6.817, 3.855, 9.826], [6.01, 7.908, 12.783], [3.89, 1.062, 5.468], [5.192, 7.603, 6.256], [6.102, 1.019, 11.023], [0.873, 5.01, 10.26], [3.241, 5.699, 9.219], [1.678, 6.138, 9.402], [2.062, 2.992, 5.821], [9.553, 6.292, 6.23], [6.739, 4.906, 8.63], [4.602, 10.347, 6.266], [10.162, 10.208, 6.698], [0.714, 2.523, 8.008], [4.682, 3.587, 5.384], [3.867, 2.398, 7.727], [8.34, 9.15, 12.853], [2.234, 1.377, 12.457], [0.279, 1.008, 5.901], [8.906, 2.289, 9.323], [8.551, 8.674, 9.543], [3.622, 2.554, 6.107], [1.705, 7.608, 10.143], [4.784, 1.213, 11.953], [7.098, 8.667, 11.906], [6.201, 0.14, 6.433], [4.479, 6.776, 9.1], [1.046, 7.081, 13.155], [0.598, 1.478, 10.413], [4.22, 1.172, 8.753], [3.152, 1.07, 9.95], [7.399, 4.626, 5.496], [4.439, 8.884, 5.558], [8.222, 4.952, 7.943], [5.248, 6.187, 5.462], [5.677, 1.28, 9.463], [1.017, 6.368, 7.938], [5.783, 4.693, 5.88], [9.318, 7.638, 8.566], [6.992, 1.85, 15.484], [0.015, 4.593, 11.595], [3.024, 9.58, 11.634], [3.322, 0.663, 11.521], [10.216, 0.564, 12.644], [8.778, 4.847, 6.397], [6.486, 9.986, 11.225], [7.301, 9.563, 6.936], [8.658, 9.953, 6.157], [0.528, 3.248, 12.348], [0.136, 5.854, 12.594], [10.303, 7.266, 7.322], [7.351, 1.976, 11.434], [10.142, 0.188, 8.252], [4.367, 7.405, 7.627], [8.069, 3.083, 10.467], [7.586, 9.566, 8.538], [0.325, 8.695, 6.668], [10.347, 1.604, 9.02], [0.586, 2.57, 6.393], [8.991, 4.202, 11.184], [6.732, 8.081, 6.533], [9.554, 9.508, 10.557], [4.287, 7.757, 10.374], [8.755, 9.454, 21.601], [5.255, 6.732, 21.801], [1.756, 8.206, 23.186], [5.31, 5.758, 17.955], [3.497, 1.81, 23.61], [0.002, 0.369, 22.08], [5.248, 4.202, 21.604], [0.002, 5.618, 22.087], [6.38, 3.592, 14.072], [5.258, 8.205, 23.191], [3.523, 0.742, 20.007], [1.333, 3.203, 17.735], [7.003, 0.368, 22.088], [3.331, 6.078, 19.946], [7.001, 1.807, 23.615], [7.096, 0.808, 20.044], [0.005, 9.501, 23.554], [1.753, 6.731, 21.798], [0.286, 5.488, 16.417], [8.739, 2.204, 19.63], [1.752, 1.482, 21.794], [8.669, 0.883, 17.892], [8.749, 2.954, 23.191], [1.973, 7.538, 19.859], [1.491, 8.906, 18.468], [0.394, 1.205, 16.549], [4.209, 6.433, 16.358], [1.946, 1.0, 18.196], [1.75, 2.953, 23.188], [7.008, 9.501, 23.564], [7.018, 3.246, 19.629], [6.96, 4.814, 16.0], [3.505, 7.062, 23.61], [3.652, 8.562, 19.905], [5.047, 7.327, 14.839], [5.012, 2.848, 15.715], [0.082, 10.319, 18.17], [5.24, 2.037, 19.448], [0.002, 1.807, 23.611], [3.503, 5.618, 22.085], [8.754, 6.732, 21.8], [3.521, 9.858, 18.23], [1.934, 2.409, 19.718], [8.752, 1.484, 21.798], [10.408, 4.712, 18.189], [6.94, 5.915, 19.967], [3.507, 9.504, 23.562], [0.006, 7.059, 23.615], [10.398, 0.675, 19.937], [8.591, 7.238, 19.543], [5.26, 9.452, 21.605], [5.253, 1.48, 21.801], [5.585, 2.994, 17.628], [8.756, 8.205, 23.188], [7.002, 5.617, 22.089], [10.481, 3.308, 19.83], [3.637, 3.24, 19.558], [3.502, 0.368, 22.084], [6.993, 4.25, 23.565], [1.759, 9.453, 21.601], [5.285, 0.393, 18.128], [5.249, 2.956, 23.19], [6.828, 8.289, 19.357], [0.131, 6.305, 19.768], [5.121, 7.144, 19.436], [8.744, 4.204, 21.607], [7.007, 7.058, 23.616], [1.75, 4.202, 21.604], [6.958, 4.61, 18.084], [10.495, 4.25, 23.561], [3.498, 4.253, 23.562], [9.196, 8.824, 18.41], [1.614, 1.941, 17.056], [3.056, 10.102, 16.273], [6.705, 4.87, 14.68], [9.097, 2.09, 16.104], [2.552, 7.132, 12.494], [5.913, 7.063, 13.853], [8.868, 3.429, 17.774], [4.151, 4.609, 15.563], [4.417, 1.1, 14.949], [2.713, 1.999, 16.145], [1.246, 6.332, 15.978], [7.174, 10.02, 18.402], [6.702, 5.93, 13.846], [7.409, 2.7, 14.49], [8.648, 5.898, 18.119], [3.353, 0.791, 15.718], [2.285, 6.628, 16.828], [1.219, 6.933, 14.741], [8.716, 2.879, 14.248], [4.55, 8.116, 17.684]]}, "structure_after_r2SCAN": {"cell_angstrom": [10.5, 10.5, 29.0], "elements": "O Si O O Si O O O Si O O O Si Si O O Si O O Si Si Si O O O O O O O Si Si O O Si O Si Si O Si O O O O O O O Si O O Si O Si O Si O Si O O O Si O O O Si O O Si Si O O O O O O Hf O O Hf O Hf O Hf O O Hf O O O O O O Hf O O Hf Hf O O Hf O Hf O O O O O O Hf Hf Hf O Hf O Hf Hf O Hf O O O O Hf O O O Hf Hf O O Hf O O O Hf O O Hf O O O Hf O O O B O B In O B O O O O B In O B O B O O O O", "tags": "11101001111001111000000001101101110011010000100011111010011010010000101122212222121121212211212111112211211111222112112211221221122212111222122111111111111111111111", "positions_angstrom": [[0.324, 8.454, 12.856], [9.778, 9.528, 12.214], [5.995, 6.21, 9.231], [5.727, 4.44, 7.472], [2.892, 8.054, 11.17], [9.86, 3.636, 6.072], [4.069, 10.345, 7.811], [7.655, 7.834, 10.648], [0.712, 1.679, 12.0], [6.806, 3.856, 9.821], [5.898, 8.167, 12.782], [3.89, 1.062, 5.468], [5.192, 7.603, 6.256], [6.113, 1.045, 10.982], [0.886, 5.02, 10.278], [3.242, 5.702, 9.226], [1.679, 6.139, 9.4], [2.062, 2.992, 5.821], [9.553, 6.292, 6.23], [6.739, 4.906, 8.63], [4.602, 10.347, 6.266], [10.162, 10.208, 6.698], [0.714, 2.523, 8.008], [4.682, 3.587, 5.384], [3.867, 2.398, 7.727], [8.325, 9.181, 12.859], [2.242, 1.416, 12.407], [0.279, 1.008, 5.901], [8.905, 2.289, 9.328], [8.544, 8.664, 9.549], [3.622, 2.554, 6.107], [1.693, 7.612, 10.138], [4.802, 1.172, 11.933], [7.084, 8.733, 11.888], [6.201, 0.14, 6.433], [4.479, 6.776, 9.1], [1.062, 7.044, 13.154], [0.593, 1.462, 10.41], [4.22, 1.172, 8.753], [3.157, 1.054, 9.944], [7.399, 4.626, 5.496], [4.439, 8.884, 5.558], [8.222, 4.952, 7.943], [5.248, 6.187, 5.462], [5.679, 1.324, 9.437], [1.017, 6.368, 7.938], [5.783, 4.693, 5.88], [9.318, 7.638, 8.566], [6.492, 1.798, 14.63], [0.005, 4.591, 11.59], [2.971, 9.582, 11.634], [3.323, 0.654, 11.511], [10.238, 0.536, 12.641], [8.778, 4.847, 6.397], [6.576, 10.035, 11.108], [7.301, 9.563, 6.936], [8.658, 9.953, 6.157], [0.483, 3.237, 12.338], [0.133, 5.836, 12.618], [10.303, 7.266, 7.322], [7.342, 2.01, 11.427], [10.142, 0.188, 8.252], [4.367, 7.405, 7.627], [8.071, 3.107, 10.455], [7.586, 9.566, 8.538], [0.325, 8.695, 6.668], [10.347, 1.604, 9.02], [0.586, 2.57, 6.393], [8.988, 4.249, 11.137], [6.732, 8.081, 6.533], [9.586, 9.445, 10.58], [4.277, 7.767, 10.37], [8.049, 9.294, 21.019], [4.55, 6.571, 21.218], [1.051, 8.046, 22.604], [4.61, 5.612, 17.379], [2.792, 1.65, 23.028], [-0.703, 0.209, 21.498], [4.543, 4.042, 21.022], [-0.703, 5.458, 21.505], [6.024, 3.73, 13.412], [4.552, 8.045, 22.609], [2.785, 0.543, 19.432], [0.432, 2.918, 17.052], [6.298, 0.207, 21.505], [2.762, 5.764, 19.42], [6.296, 1.647, 23.033], [6.4, 0.589, 19.464], [-0.7, 9.341, 22.971], [1.048, 6.571, 21.216], [-0.372, 5.511, 15.939], [8.002, 1.978, 19.069], [1.047, 1.322, 21.212], [7.929, 0.659, 17.325], [8.044, 2.794, 22.609], [1.294, 7.043, 19.013], [0.783, 8.672, 17.86], [-0.37, 0.823, 15.939], [3.504, 6.324, 15.824], [1.216, 0.789, 17.591], [1.044, 2.793, 22.605], [6.303, 9.341, 22.981], [6.279, 3.037, 19.109], [6.313, 4.638, 15.522], [2.8, 6.901, 23.028], [2.848, 8.266, 19.321], [4.683, 7.207, 14.544], [4.613, 2.843, 15.071], [-0.636, 10.053, 17.608], [4.502, 1.86, 18.871], [-0.704, 1.646, 23.029], [2.798, 5.458, 21.503], [8.049, 6.572, 21.217], [2.772, 9.67, 17.711], [1.168, 2.166, 19.12], [8.047, 1.324, 21.216], [9.645, 4.46, 17.616], [6.233, 5.719, 19.398], [2.802, 9.344, 22.98], [-0.699, 6.899, 23.032], [9.706, 0.511, 19.343], [7.893, 7.032, 18.99], [4.555, 9.292, 21.023], [4.548, 1.32, 21.219], [4.949, 2.816, 17.02], [8.051, 8.045, 22.606], [6.297, 5.457, 21.506], [9.758, 3.135, 19.255], [2.865, 3.007, 18.876], [2.797, 0.208, 21.502], [6.288, 4.09, 22.983], [1.054, 9.292, 21.018], [4.553, 0.216, 17.613], [4.544, 2.795, 22.608], [6.14, 8.095, 18.811], [-0.606, 6.042, 19.206], [4.421, 6.976, 18.903], [8.038, 4.044, 21.025], [6.302, 6.897, 23.034], [1.044, 4.042, 21.022], [6.24, 4.443, 17.607], [9.79, 4.089, 22.979], [2.793, 4.093, 22.98], [8.485, 8.594, 17.868], [0.807, 1.647, 16.409], [2.478, 9.97, 15.731], [6.322, 4.894, 14.199], [8.415, 1.858, 15.582], [2.544, 7.13, 12.48], [5.685, 7.151, 13.656], [8.09, 3.214, 17.231], [3.561, 4.531, 15.0], [3.86, 1.098, 14.626], [1.831, 1.778, 15.462], [0.777, 6.155, 15.902], [6.413, 9.812, 17.804], [6.528, 6.069, 13.55], [7.026, 2.805, 13.833], [7.934, 5.69, 17.558], [2.699, 0.712, 15.234], [1.61, 6.22, 17.012], [1.384, 6.76, 14.766], [8.343, 3.063, 13.887], [3.868, 7.969, 17.139]]}, "run_times": ["melt and quench of 2 cells with the learned potential PET-MAD, 64 runs (164 atoms): 2,029 to 5,369 s each on 4 vCPUs (AMD EPYC, Intel Xeon).", "r²SCAN relaxation, 127 runs (164 atoms): 110 to 740 s each on 16 vCPUs (AMD EPYC, Intel Xeon).", "HSE06 single point, 4 runs (164 atoms): 589 to 679 s each on 16 vCPUs (AMD EPYC)."]}